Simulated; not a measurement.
{"formula": "CsH", "space_group": "Fm-3m", "property": "surface energy and band edges", "of": {"face": "(1 0 0)", "termination": "CsH, with CsH at 3.14 Å beneath it as cut"}, "method": {"name": "r²SCAN+rVV10 on a slab, with HSE06 for the band edges that are marked so", "program": "dft", "known_error": "In our tests on ten faces, ionisation energies were on average 0.4 eV off in HSE06 and 0.8 in r²SCAN, and up to 1.1 and 1.7 too low (MgO), and seven faces' affinities 0.3 and 0.4 eV off on average, and up to 0.9 and 1.2; the surface energy is untested."}, "notes": ["The band edges are the crystal's own, and leave out the face's states in the gap.", "The cut breaks 10.1 Cs–H (3.14 Å) bonds per nm², for the two new faces together.", "The slab is bare and stoichiometric. A learned potential (PET-OMat) chose its cut and starting positions, from which r²SCAN+rVV10 relaxed it, with its middle held. A reconstruction may have been missed.", "The remaining notes are on the crystal's structure and ground state.", "A real form can lie above another if it is made at high pressure or temperature. DFT can also misrank two forms, as r²SCAN puts rutile above anatase, and hcp Co above bcc.", "The gap in r²SCAN+rVV10 is typically 20 to 30% too narrow, by our tests."], "structure": {"cell": {"a": 6.288}, "sites": [["Cs", "4a", 0, 0, 0], ["H", "4b", 0.5, 0.5, 0.5]], "relaxed_in": "r²SCAN+rVV10", "starting_structure": "a measured one from the Crystallography Open Database", "slab": {"atoms": 14, "thickness_A": 22.0, "surface_cell": {"a": 4.45, "b": 4.45, "gamma": 90.0}}}, "values": {"surface_energy_J_per_m2": 0.17, "ionisation_energy_eV": 3.38, "electron_affinity_eV": 0.83, "ionisation_energy_hse06_eV": 3.79, "electron_affinity_hse06_eV": 0.58, "gap_at_face_eV": 2.44, "filled_surface_states_above_valence_top_eV": 0.1, "tensile_surface_stress_averaged_over_directions_N_per_m": 0.1, "outer_atoms_move_out_from_slab_middle_A": {"Cs": 0.0, "H": -0.05}}, "ground_state": {"method": "r²SCAN+rVV10", "program": "dft", "energy_above_hull_meV_per_atom": 6, "magnetic_order": "none"}, "notes_on_the_results": {"notes": ["The remaining notes are on the crystal's structure and ground state.", "The crystal lies 6 meV per atom above another structure of this formula, one from the Materials Project in space group Pm-3m."]}, "run_times": {"this_property": ["The learned potential PET-OMat, first guess at the structure, which DFT may not use (2 atoms): 9 s on 4 vCPUs (AMD EPYC).", "The learned potential PET-OMat, screening and relaxations of candidate slabs, 3 runs (at most 128 atoms): from 24 s (1 face) to 64 s (8 faces) on 16 vCPUs (AMD EPYC), summing to 1.9 min.", "r²SCAN+rVV10 relaxation in a fixed cell, 2 runs (16 k-points, cell with vacuum): 18 s (14 atoms, 2 steps) and 20 s (10 atoms, 4 steps) on 4 vCPUs (Intel Xeon).", "r²SCAN+rVV10 relaxation in a fixed cell, 8 runs (cell with vacuum): from 6 s (14 atoms, 12 k-points, 4 steps) to 45 s (40 atoms, 6 k-points, 3 steps) on 16 vCPUs (Intel Xeon), summing to 2.8 min.", "r²SCAN+rVV10 single point, 15 runs: from 6 s (2 atoms, 200 k-points) to 39 s (20 atoms, 20 k-points, cell with vacuum) on 4 vCPUs (Intel Xeon), summing to 3.8 min.", "r²SCAN+rVV10 single point, 4 runs (cell with vacuum): from 9 s (24 atoms, 15 k-points) to 29 s (40 atoms, 12 k-points) on 16 vCPUs (Intel Xeon), summing to 61 s.", "r²SCAN+rVV10 single point with band energies, 5 runs (cell with vacuum): from 7 s (14 atoms, 25 k-points, bands at 23 k-points) to 50 s (40 atoms, 12 k-points, bands at 16 k-points) on 16 vCPUs, summing to 2.1 min.", "r²SCAN+rVV10 single point with band energies (2 atoms, 5×5×5 k-mesh, bands at 1 k-point): 6 s on 4 vCPUs (Intel Xeon).", "HSE06 single point with band energies (2 atoms, 5×5×5 k-mesh, bands at 1 k-point): 6 s on 16 vCPUs (AMD EPYC).", "HSE06 single point, 5 runs (cell with vacuum): from 6 s (10 atoms, 9 k-points) to 26 s (28 atoms, 4 k-points) on 16 vCPUs, summing to 86 s.", "Together these used 2.8 vCPU-hours.", "These runs were for 5 cuts of its faces together."]}}